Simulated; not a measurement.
{"formula": "C16H19I3N2", "space_group": "C2/m", "property": "Bader charges", "method": {"name": "r²SCAN+rVV10, with Bader's analysis of the density", "program": "our DFT code", "known_error": "In our tests on over 100 crystals, our DFT code's and VASP's mean charges of an element differed by 0.01 e in the median, and by about 0.3 e at most, in perchlorates, where our DFT code's match a calculation with all the electrons."}, "notes": ["Sites are numbered by element in the order of the structure's list, and are given only where an element's atoms differ by 0.05 e or more.", "A Bader charge is not an oxidation state: in a salt it's usually smaller, and in an alloy it also counts how the atoms share the space.", "Our own script averages the atoms' charges, and gives any maximum of the density on a bond between two like atoms of a non-metal or metalloid to those atoms.", "The values leave out spin–orbit coupling."], "caution": "The crystal's structure or ground state is in some doubt; see the notes after the results.", "values": {"mean_charges_e": {"C": 0.14, "H": 0.06, "N": -1.29, "I": -0.25}, "charges_of_unlike_sites_e": {"C1": 0.0, "C2": 0.03, "C3": 0.02, "C4": 0.43, "C5": 0.43, "C6": -0.03, "C7": -0.05, "C8": -0.01, "C9": -0.03, "C10": 0.01, "C11": 0.29, "C12": 0.35, "C13": 0.49, "C14": -0.03, "C15": -0.03, "C16": 0.33, "H1": 0.1, "H2": 0.09, "H3": 0.09, "H4": 0.06, "H5": 0.06, "H6": 0.1, "H7": 0.04, "H8": 0.06, "H9": 0.06, "H10": 0.05, "H11": 0.03, "H12": 0.05, "H13": 0.03, "H14": 0.05, "H15": 0.08, "H16": 0.03, "I1": -0.01, "I2": -0.01, "I3": -0.37, "I4": -0.36}, "mean_basin_volumes_Å3": {"C": 10.0, "H": 6.6, "N": 11.6, "I": 49.2}}, "structure": {"cell": {"a": 19.855, "b": 6.525, "c": 14.29, "beta": 95.52}, "sites": [["C", "4i", 0.1334, 0, 0.2135], ["C", "4i", 0.1614, 0, 0.3072], ["C", "4i", 0.1752, 0, 0.1426], ["C", "4i", 0.2302, 0, 0.3249], ["C", "4i", 0.2461, 0, 0.1613], ["C", "4i", 0.2708, 0, 0.9963], ["C", "4i", 0.2774, 0, 0.8273], ["C", "4i", 0.2919, 0, 0.0901], ["C", "4i", 0.3115, 0, 0.7483], ["C", "4i", 0.3112, 0, 0.9189], ["C", "4i", 0.3445, 0, 0.2795], ["C", "4i", 0.3796, 0, 0.5852], ["C", "4i", 0.3831, 0, 0.7559], ["C", "4i", 0.3826, 0, 0.9261], ["C", "4i", 0.4177, 0, 0.8476], ["C", "4i", 0.4902, 0, 0.6856], ["H", "4i", 0.079, 0, 0.1968], ["H", "4i", 0.1303, 0, 0.3654], ["H", "4i", 0.1533, 0, 0.0704], ["H", "4i", 0.2168, 0, 0.9749], ["H", "4i", 0.2225, 0, 0.8195], ["H", "4i", 0.2556, 0, 0.3954], ["H", "4i", 0.283, 0, 0.6799], ["H", "4i", 0.3456, 0, 0.1119], ["H", "4i", 0.3539, 0, 0.3555], ["H", "4i", 0.4112, 0, 0.9947], ["H", "4i", 0.4156, 0, 0.5325], ["H", "4i", 0.4724, 0, 0.8566], ["H", "4i", 0.4931, 0, 0.3847], ["H", "8j", 0.0106, 0.3633, 0.7227], ["H", "8j", 0.1333, 0.3629, 0.7486], ["H", "8j", 0.1523, 0.3637, 0.4257], ["N", "4i", 0.2714, 0, 0.2545], ["N", "4i", 0.4168, 0, 0.6777], ["I", "2a", 0, 0, 0], ["I", "2c", 0, 0, 0.5], ["I", "4i", 0.0757, 0, 0.8348], ["I", "4i", 0.1431, 0, 0.5789]], "relaxed_in": "r²SCAN+rVV10", "starting_structure": "a measured one from the Crystallography Open Database"}, "ground_state": {"method": "r²SCAN+rVV10", "program": "our DFT code", "energy_above_hull_meV_per_atom": 175, "magnetic_order": "none"}, "notes_on_the_results": {"notes": ["The remaining notes are on the crystal's structure and ground state.", "In our tests on crystals of molecules, so narrow a gap in r²SCAN+rVV10 was typically 25 to 40% narrower than HSE06's, which may itself be too narrow."]}, "run_times": {"this_property": ["Our DFT code, r²SCAN+rVV10 single point with Bader charges (80 atoms, 48 k-points): 76 s on 16 vCPUs (Intel Xeon)."]}}